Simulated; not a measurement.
{"formula": "Sr4AlSi3", "space_group": "Pmm2", "property": "optical response and colour of a metal", "method": {"name": "r²SCAN", "program": "dft", "known_error": "In our tests on 21 metals, its reflectance near 633 nm missed the measured one by 4 percentage points in the median, but by 19 to 28 in copper, TiN and AuAl₂, and in an earlier test by 38 in VN."}, "notes": ["The spectrum is that of independent particles, without local fields or spin–orbit coupling. The free electrons' damping isn't calculated, but taken as 0.1 eV. The transitions between bands are smeared by 0.1 eV, and their lifetimes, which would smooth peaks and dips, are left out.", "A reflectance is a flat surface's at normal incidence, and the colour is that of its mirror reflection in daylight. They and ε are means over polarisations. The film is free-standing and has that mean ε, and the sunlight is AM1.5G. The sphere is far smaller than the wavelength, and a value for a range is a mean over photon energy.", "The lowest plasmon is taken as the first energy at which ε₁ rises through zero with an ε₂ under 2, or under 5 if that zero is sharp. The strongest peak of energy loss can lie far higher. Over 8 eV ε₁ often grazes zero, so the plasmon can be many eV wide, and another zero could have counted. Its energy hasn't been tested against measurement."], "values": {"unscreened_plasma_energy_of_free_electrons_eV": 2.12, "least_unscreened_plasma_energy_over_polarisations_eV": 0.42, "polarisation_of_plasmon_and_onset": "along b", "lowest_plasmon_eV": 11.85, "interband_onset_eV": null, "reflectance_percent": {"450 nm": 40, "550 nm": 42, "633 nm": 38, "650 nm": 37}, "permittivity_at_633_nm": {"ε1": 9.0, "ε2": 9.9}, "interband_ε2": {"0.5 eV": 4.8, "0.75 eV": 7.3, "1 eV": 11, "1.25 eV": 9.6, "1.5 eV": 10, "2 eV": 10, "3 eV": 11, "5 eV": 6.4}, "colour_CIELAB": {"L*": 70, "a*": -3, "b*": 1, "C*": 3}, "sunlight_absorbed_by_an_opaque_piece_percent": 61, "daylight_through_a_10_nm_film_percent": 33, "width_of_hyperbolic_range_eV": 0.21, "absorption_of_a_small_sphere_in_water_um2_per_um3": {"400 to 700 nm": 13, "700 to 1350 nm": 5.9}, "mean_interband_ε2_from_800_to_2500_nm": 9.2}, "structure": {"cell": {"a": 4.173, "b": 4.816, "c": 11.599}, "sites": [["Sr", "1a", 0, 0, 0], ["Sr", "1b", 0, 0.5, 0.4864], ["Sr", "1c", 0.5, 0, 0.2688], ["Sr", "1d", 0.5, 0.5, 0.7744], ["Al", "1a", 0, 0, 0.6883], ["Si", "1b", 0, 0.5, 0.1949], ["Si", "1c", 0.5, 0, 0.5618], ["Si", "1d", 0.5, 0.5, 0.0727]], "relaxed_in": "r²SCAN", "starting_structure": "a guess, made by putting other elements into another crystal's structure, and relaxing or resizing it with learned potentials"}, "ground_state": {"method": "r²SCAN", "program": "dft", "energy_above_hull_meV_per_atom": 18, "magnetic_order": "none"}, "notes_on_the_results": {"notes": ["The free electrons' plasma energy is 2.12 eV (2.4 along a, 2.7 along b and 0.4 along c). The plasmon is given for light polarised along b, where the crystal conducts best. That polarisation's ε₁ first rises through zero at 0.72 eV, but with an ε₂ of 8.8 that is too damped to count as a plasmon. The lowest zero that is sharp, or has little loss, is the plasmon at 11.85 eV.", "Up to 8 eV, the mean ε₂ of the transitions between bands has local peaks of 12 at 1.0 eV and 14 at 2.3 eV. For light polarised along b, the ε₂ of the transitions between bands is already over 1 at 0.3 eV, the lowest energy that is looked at, so no onset is given. A clear window, in which it stays under 1 just above the plasmon, is looked for only where the plasmon lies under 5 eV.", "At 633 nm, by axis, ε is 3.6 + 15i along a, 6.9 + 4.9i along b and 17 + 9.4i along c. Depending on the polarisation, it reflects 46% along a, 26% along b and 41% along c, a contrast of 20 points.", "The absorption of a small sphere of it in water has no strong, clear peak between 0.5 and 5 eV, but rises to 79 μm² per μm³ by 5 eV. The sphere's plasmon needs ε₁ near −3.5 and a small ε₂.", "From 0.3 eV, the lowest energy that is looked at, to 0.51 eV the crystal is hyperbolic: ε₁ is negative for one polarisation and positive for another, and in both larger in size than ε₂. The loss matters least at 0.33 eV, where ε is −27 + 17i along a, −48 + 21i along b and 18 + 2.2i along c. Its upper end is set by the negative ε₁, and just beyond it ε is −9.1 + 10i along b."]}, "run_times": {"this_property": ["r²SCAN single point with independent-particle optics (8 atoms, 270 k-points, 135-point k-mesh for the optics, 112 bands, k·p interpolation between the k-points): 60 s on 4 vCPUs (AMD EPYC)."]}}